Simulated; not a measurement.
{"formula": "ZnSeO3", "space_group": "Pnma", "property": "Raman spectrum", "method": {"name": "harmonic modes at Γ, from force constants, Born charges and Raman tensors by perturbation theory in r²SCAN, with Placzek's formula for a powder's areas at 532 nm and 300 K, off resonance", "program": "The DFT code, with our own scripts for the modes, their symmetries and their areas", "known_error": "In our tests on 40 insulators, half of 110 measured Raman lines were met within 1.4%, and nine in ten within 7%; the line of largest area was the one that is measured strongest in 8 of 10 crystals (whose spectra we took from memory), and no efficiency was set against a measured one."}, "notes": ["Strongest means of largest area. Widths aren't calculated, and a narrow line may stand taller.", "Only a few kinds of bond are examined in naming a mode's motion, so it may also stretch others.", "The remaining notes are on the crystal's structure and ground state.", "A real form can lie above another if it is made at high pressure or temperature. DFT can also misrank two forms, as r²SCAN puts rutile above anatase, and hcp Co above bcc.", "The gap in r²SCAN is typically 20 to 30% too narrow, by our tests."], "caution": "The crystal's structure or ground state is in some doubt; see the notes after the results.", "structure": {"cell": {"a": 5.929, "b": 7.661, "c": 5.046}, "sites": [["Zn", "4a", 0, 0, 0], ["Se", "4c", 0.0271, 0.25, 0.484], ["O", "4c", 0.0743, 0.25, 0.8203], ["O", "8d", 0.1878, 0.0777, 0.3679]], "relaxed_in": "r²SCAN", "starting_structure": "a calculated one from the Materials Project"}, "values": {"lines_allowed_by_symmetry": 24, "strongest_line_cm-1": 750, "strongest_line_percent_of_area": 54, "strongest_line_efficiency_1e-9_per_cm_per_sr": 700, "total_efficiency_1e-9_per_cm_per_sr": 1300, "lines": [{"frequency_cm-1": 132, "symmetry": "Ag", "area_percent_of_strongest": 15, "kinetic_energy_and_motion": "Se 72%, O 28%; shifts SeO₃ groups"}, {"frequency_cm-1": 136, "symmetry": "B3g", "area_percent_of_strongest": 4, "kinetic_energy_and_motion": "Se 69%, O 31%; shifts SeO₃ groups"}, {"frequency_cm-1": 152, "symmetry": "B2g", "area_percent_of_strongest": 1, "kinetic_energy_and_motion": "Se 72%, O 28%; shifts SeO₃ groups"}, {"frequency_cm-1": 163, "symmetry": "B1g", "area_percent_of_strongest": 5, "kinetic_energy_and_motion": "Se 68%, O 32%; shifts SeO₃ groups"}, {"frequency_cm-1": 171, "symmetry": "Ag", "area_percent_of_strongest": 4, "kinetic_energy_and_motion": "Se 59%, O 41%; shifts SeO₃ groups"}, {"frequency_cm-1": 207, "symmetry": "B2g", "area_percent_of_strongest": 1, "kinetic_energy_and_motion": "Se 79%, O 21%; shifts SeO₃ groups"}, {"frequency_cm-1": 234, "symmetry": "B1g", "area_percent_of_strongest": 8, "kinetic_energy_and_motion": "O 96%; turns SeO₃ groups"}, {"frequency_cm-1": 236, "symmetry": "Ag", "area_percent_of_strongest": 6, "kinetic_energy_and_motion": "O 82%, Se 18%; turns SeO₃ groups"}, {"frequency_cm-1": 269, "symmetry": "B2g", "area_percent_of_strongest": 3, "kinetic_energy_and_motion": "O 90%; turns SeO₃ groups"}, {"frequency_cm-1": 282, "symmetry": "B3g", "area_percent_of_strongest": 1, "kinetic_energy_and_motion": "O 100%; turns SeO₃ groups"}, {"frequency_cm-1": 298, "symmetry": "B1g", "area_percent_of_strongest": "<1", "kinetic_energy_and_motion": "O 92%; turns SeO₃ groups"}, {"frequency_cm-1": 374, "symmetry": "Ag", "area_percent_of_strongest": 2, "kinetic_energy_and_motion": "O 88%; bends SeO₃ groups"}, {"frequency_cm-1": 394, "symmetry": "B3g", "area_percent_of_strongest": 11, "kinetic_energy_and_motion": "O 94%; bends SeO₃ groups"}, {"frequency_cm-1": 396, "symmetry": "B1g", "area_percent_of_strongest": "<1", "kinetic_energy_and_motion": "O 100%; bends SeO₃ groups"}, {"frequency_cm-1": 402, "symmetry": "B3g", "area_percent_of_strongest": "<1", "kinetic_energy_and_motion": "O 94%; turns SeO₃ groups"}, {"frequency_cm-1": 406, "symmetry": "B2g", "area_percent_of_strongest": 3, "kinetic_energy_and_motion": "O 95%; bends SeO₃ groups"}, {"frequency_cm-1": 433, "symmetry": "Ag", "area_percent_of_strongest": 6, "kinetic_energy_and_motion": "O 88%; bends SeO₃ groups"}, {"frequency_cm-1": 491, "symmetry": "B2g", "area_percent_of_strongest": 1, "kinetic_energy_and_motion": "O 93%; bends SeO₃ groups"}, {"frequency_cm-1": 642, "symmetry": "B3g", "area_percent_of_strongest": 1, "kinetic_energy_and_motion": "O 81%, Se 19%; stretches Se–O antisymmetrically"}, {"frequency_cm-1": 652, "symmetry": "Ag", "area_percent_of_strongest": 7, "kinetic_energy_and_motion": "O 82%, Se 18%; stretches Se–O antisymmetrically"}, {"frequency_cm-1": 679, "symmetry": "B2g", "area_percent_of_strongest": 2, "kinetic_energy_and_motion": "O 84%, Se 16%; stretches Se–O antisymmetrically"}, {"frequency_cm-1": 741, "symmetry": "B1g", "area_percent_of_strongest": 3, "kinetic_energy_and_motion": "O 81%, Se 19%; stretches Se–O antisymmetrically"}, {"frequency_cm-1": 750, "symmetry": "Ag", "area_percent_of_strongest": 100, "kinetic_energy_and_motion": "O 90%; stretches Se–O symmetrically"}, {"frequency_cm-1": 752, "symmetry": "B2g", "area_percent_of_strongest": "<1", "kinetic_energy_and_motion": "O 90%; stretches Se–O symmetrically"}], "optical_modes_by_where_symmetry_allows_them": {"Raman": "7Ag + 5B1g + 7B2g + 5B3g", "infrared": "9B1u + 7B2u + 9B3u", "neither Raman nor infrared": "8Au"}, "mean_electronic_permittivity": 4.17}, "ground_state": {"method": "r²SCAN", "program": "dft", "energy_above_hull_meV_per_atom": 44, "magnetic_order": "none"}, "notes_on_the_results": {"notes": ["In the vibration at 750 cm⁻¹, with the largest move of an atom taken as 0.1 Å, the first-order changes of length include +0.11 Å for Se–O (1.72 to 1.73 Å long) and −0.07 to −0.01 Å for Zn–O (2.06 to 2.25 Å long, and changing most at 2.06).", "For the three strongest lines, the sites with at least 15% of the kinetic energy are: O2 (61%) and O1 (30%) in the Ag line at 750 cm⁻¹; Se (72%) and O2 (20%) in the Ag line at 132 cm⁻¹; O2 (60%) and O1 (34%) in the B3g line at 394 cm⁻¹. An element's sites are numbered in the structure's order.", "A separate calculation of its harmonic spectrum, by frozen waves, found no imaginary mode at its own wavevectors.", "The remaining notes are on the crystal's structure and ground state.", "The crystal lies 44 meV per atom above another structure of this formula, a measured one (COD 9017370) in space group Pbca."]}, "run_times": {"this_property": ["r²SCAN DFPT Γ-point phonons, permittivity and Born charges with their ground state (20 atoms, 54 k-points, further k-points of its own for the field's response): 56 s on 16 vCPUs (AMD EPYC).", "r²SCAN DFPT Raman tensors and χ⁽²⁾ with their ground state (20 atoms, 18 k-points, 48-point k-mesh for the density and further k-points of its own for the field's response): 45 s on 16 vCPUs (AMD EPYC).", "Together these used 27 vCPU-minutes."]}}